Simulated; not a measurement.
{"formula": "KBaAu2H6", "space_group": "C2/c", "property": "Mössbauer parameters", "of": {"nucleus": "197Au"}, "method": {"name": "r²SCAN", "program": "dft", "known_error": "Those of linear gold(I) were 11 to 38% too small, and those of square-planar gold(III) up to 1.9 mm/s off, most of all where the measured one is near zero."}, "notes": ["Spin–orbit coupling is left out, which can move the gradients at and beside Au. In our tests it moved some heavy elements' by next to nothing, and Bi's in Bi₂Se₃ by over half.", "The line was fitted to shifts from −1.47 to +2.45 mm/s, so one outside that range may be further off."], "structure": {"cell": {"a": 8.691, "b": 11.548, "c": 6.405, "beta": 105.42}, "sites": [["K", "4e", 0, 0.0944, 0.25], ["Ba", "4e", 0, 0.6337, 0.25], ["Au", "8f", 0.1824, 0.3548, 0.3168], ["H", "8f", 0.0435, 0.1307, 0.7392], ["H", "8f", 0.1887, 0.2505, 0.144], ["H", "8f", 0.1978, 0.4613, 0.4951]], "relaxed_in": "r²SCAN", "starting_structure": "a calculated one from the Alexandria database"}, "values": {"sites": {"Au": {"isomer_shift_mm_per_s": null, "quadrupole_splitting_mm_per_s": -7.37, "Vzz_1e21_V_per_m2": -66.9, "asymmetry": 0.49, "Vzz_axis": "towards a neighbouring H"}}}, "ground_state": {"method": "r²SCAN", "program": "dft", "energy_above_hull_meV_per_atom": 46, "magnetic_order": "none"}, "notes_on_the_results": {"notes": ["The parameters are for atoms at rest. Velocities are for the γ ray of 77.3 keV. The splitting has the sign of eQVzz, for the ground level's tabulated quadrupole moment Q of +547 mb (Stone, IAEA, INDC(NDS)-0833, 2021).", "At Au the isomer shift comes out as +4.54 mm/s.", "By Löwdin's projections in the DFT code, Au's d orbitals hold 9.64 electrons, and dxy + dx²−y² − (dxz + dyz)/2 − dz² is +0.23, with z along the axis of Vzz. These counts move charge from anions to cations, so they compare only between sites with like neighbours, and to about 0.03 electron. A positive imbalance makes Vzz more positive, but uneven p orbitals, which aren't counted, often outweigh it.", "The isomer shift is against a source in Pt, from the density at the nucleus by a straight line that is fitted to the measured shifts of 12 sites. It misses those by nearly a fifth of their range, so the shift isn't given as a value."]}, "run_times": {"this_property": ["r²SCAN single point with electric field gradients (20 atoms, 640 k-points): 2.2 min on 4 vCPUs (Intel Xeon).", "r²SCAN single point with electric field gradients on a coarser k-mesh as a check (20 atoms, 288 k-points): 1.8 min on 4 vCPUs (Intel Xeon).", "r²SCAN single point (20 atoms, 288 k-points): 30 s on 16 vCPUs (Intel Xeon).", "Together these used 24 vCPU-minutes."]}}